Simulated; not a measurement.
{"formula": "Cu2ScTe3", "space_group": "C2/m", "property": "band gap", "method": {"name": "HSE06, without phonons or spin–orbit coupling, but for the values that name the coupling", "program": "dft", "known_error": "In our tests HSE06 closed several narrow gaps, of up to 0.3 eV, and an optical one of 0.75 eV. A zero can also be false where the real crystal has a lower symmetry."}, "notes": ["The calculation keeps the crystal's symmetry, so it could miss a gap that needs orbitals or charges to order, or atoms to pair."], "structure": {"cell": {"a": 20.52, "b": 3.982, "c": 7.3, "beta": 98.03}, "sites": [["Cu", "4i", 0.0461, 0, 0.1503], ["Cu", "4i", 0.2882, 0, 0.5788], ["Sc", "4i", 0.348, 0, 0.9561], ["Te", "4i", 0.0794, 0, 0.8232], ["Te", "4i", 0.251, 0, 0.2272], ["Te", "4i", 0.4147, 0, 0.6371]], "relaxed_in": "r²SCAN+rVV10", "starting_structure": "a calculated one from the Alexandria database"}, "values": {"band_gap_eV": 0.0, "band_gap_with_spin_orbit_eV": 0.0}, "ground_state": {"method": "r²SCAN+rVV10", "program": "dft", "energy_above_hull_meV_per_atom": 9, "band_gap_eV": 0.0, "band_gap_with_spin_orbit_eV": 0.0, "magnetic_order": "none"}, "notes_on_the_results": {"notes": ["When HSE06 is made self-consistent with spin–orbit coupling, there is still no gap."]}, "run_times": {"this_property": ["HSE06 single point with band energies (12 atoms, 64 k-points, bands at 8 k-points): 6.0 min on 16 vCPUs (AMD EPYC).", "HSE06 single point (12 atoms, 64 k-points): 4.3 min on 16 vCPUs (AMD EPYC).", "r²SCAN+SOC single point with band energies (12 atoms, 120 k-points, with a search for the band edges over many further k-points): 42 s on 16 vCPUs (AMD EPYC).", "HSE06+SOC single point with band energies (12 atoms, 64 k-points, bands at 3 k-points): 4.4 min on 32 vCPUs (AMD EPYC).", "r²SCAN single point (12 atoms, 36 k-points): 10 s on 4 vCPUs (AMD EPYC).", "r²SCAN single point (12 atoms, 360 k-points): 15 s on 16 vCPUs (AMD EPYC).", "r²SCAN single point with band energies (12 atoms, 160 k-points, bands at 240 k-points): 21 s on 16 vCPUs (AMD EPYC).", "Together these used 5.5 vCPU-hours."]}}